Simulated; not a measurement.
{"formula": "LiTl2PuBr6", "space_group": "P2_1/c", "property": "Bader charges", "method": {"name": "r²SCAN+U (U = 1 eV on Pu), with Bader's analysis of the density", "program": "our DFT code", "known_error": "In our tests on over 100 crystals, our DFT code's and VASP's mean charges of an element differed by 0.01 e in the median, and by about 0.3 e at most, in perchlorates, where our DFT code's match a calculation with all the electrons."}, "notes": ["A Bader charge is not an oxidation state: in a salt it's usually smaller, and in an alloy it also counts how the atoms share the space.", "Our own script averages the atoms' charges, and gives any maximum of the density on a bond between two like atoms of a non-metal or metalloid to those atoms.", "The values leave out spin–orbit coupling.", "The remaining notes are on the crystal's structure and ground state.", "With spin–orbit coupling a gap in r²SCAN+U is usually too narrow, so it needn't be nearer the real one than the gap without.", "r²SCAN+U can choose the wrong magnetic order, or give one to a crystal that really has none."], "caution": "The crystal's structure or ground state is in some doubt; see the notes after the results.", "values": {"mean_charges_e": {"Li": 0.92, "Tl": 0.72, "Pu": 1.94, "Br": -0.72}, "mean_basin_volumes_Å3": {"Li": 4.1, "Tl": 32.8, "Pu": 21.2, "Br": 39.0}}, "structure": {"cell": {"a": 7.538, "b": 7.937, "c": 13.147, "beta": 124.36}, "sites": [["Li", "2a", 0, 0, 0], ["Tl", "4e", 0.2226, 0.0761, 0.7465], ["Pu", "2d", 0.5, 0, 0.5], ["Br", "4e", 0.1433, 0.2035, 0.4544], ["Br", "4e", 0.2584, 0.6958, 0.4546], ["Br", "4e", 0.3369, 0.0167, 0.2434]], "relaxed_in": "r²SCAN+U (U = 1 eV on Pu)", "starting_structure": "a calculated one from the Alexandria database"}, "ground_state": {"method": "r²SCAN+U", "program": "our DFT code", "energy_above_hull_meV_per_atom": 28, "magnetic_order": "ferromagnetic", "kind_of_order_is_decided_in_this_method": false}, "notes_on_the_results": {"notes": ["The remaining notes are on the crystal's structure and ground state.", "The ground state's moments on plutonium are the spins alone, without the orbital moments that spin–orbit coupling brings. The real moments on plutonium, and their order, may be quite different, or they may vanish.", "The magnetic order is undecided, since the lowest states are too close to rank with confidence. The spins lie 7.5 Å or more apart and hardly couple, so they would be paramagnetic at all but the lowest temperatures."]}, "run_times": {"this_property": ["Our DFT code, r²SCAN+U single point with Bader charges (20 atoms, 72 k-points, spin-polarised): 55 s on 16 vCPUs (Intel Xeon)."]}}